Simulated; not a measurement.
{"formula": "BiSbTe3", "space_group": "R3m", "property": "point defect", "of": {"defect": "Sn on Bi's site"}, "method": {"name": "r²SCAN+rVV10 supercell at one k-point, searched from several starting structures in PBEsol, corrected for its size, and set against HSE06's band edges", "program": "VASP 6.6.1, with our DFT code for the band edges and the permittivity, and pydefect 0.10.1 for the correction", "known_error": "Twenty donors' levels were 0.15 eV from measured ones on average, but the seven deeper than 0.1 eV were 0.4 off and the worst 1.4; formation energies were 0.5 eV off for Schottky and Frenkel pairs, nearly all in halides, and a like calculation of neutral oxygen vacancies was 0.8 eV off."}, "notes": ["Only the nearest neighbours are listed, so longer bonds may be left out.", "The remaining notes are on the crystal's structure and ground state.", "Without spin–orbit coupling, the gap in r²SCAN+rVV10 of a compound of Pb, Bi or Po can be far wider than the real one, as it is in PbTe and Bi₂Te₃.", "With spin–orbit coupling a gap in r²SCAN+rVV10 is usually too narrow, so it needn't be nearer the real one than the gap without."], "caution": "Some of these results are doubtful; see the notes after them.", "values": {"host_band_gap_eV": 0.64, "stable_charges": [0, -1], "transition_levels": [{"charges": "0/-1", "above_valence_band_eV": 0.0, "below_conduction_band_eV": 0.64, "kind": "shallow acceptor"}], "formation_energy_with_fermi_level_at_valence_band_top_eV": {"0": 0.25, "-1": 0.26}, "formation_energy_with_fermi_level_in_mid_gap_eV": -0.07, "growth_for_these_energies": {"favours_the_defect": "most", "chemical_potentials_from_elements_at_0_K_eV": {"Sn": -0.63, "Bi": -0.67}, "in_equilibrium_with": ["elemental Te", "solid BiSb₃Te₆ from the Materials Project", "solid Bi₆SnTe₁₀ (structure by analogy)"]}}, "structure": {"cell": {"a": 4.338, "c": 31.251}, "sites": [["Bi", "3a", 0, 0, 0], ["Sb", "3a", 0, 0, 0.2046], ["Te", "3a", 0, 0, 0.3893], ["Te", "3a", 0, 0, 0.6006], ["Te", "3a", 0, 0, 0.8181]], "relaxed_in": "r²SCAN+rVV10", "starting_structure": "a calculated one from the Materials Project"}, "ground_state": {"method": "r²SCAN+rVV10", "program": "our DFT code", "energy_above_hull_meV_per_atom": 2, "magnetic_order": "none"}, "notes_on_the_results": {"notes": ["Charges from +1 to −1 were calculated, in a supercell of 50 atoms whose images lie 11.5 Å apart. There, at one mean-value k-point, away from Γ, VASP relaxed six defect structures with PBEsol, and then, with r²SCAN+rVV10, the best at each charge that the defect held. A relaxation stops, often at its first step in the second functional, once it is predicted to gain under 4 meV more in the first or 8 meV in the second, and that gain is counted. One that runs out of steps may have up to 50 meV left. The size correction (after Kumagai and Oba) uses a static permittivity of 23 to 150 by axis, from our DFT code's perturbation theory with r²SCAN. That functional gives this crystal a direct gap of only 0.51 eV, so the permittivity is a rough one, from a coarse k-mesh that avoids the points of high symmetry.", "Aligned by the mean electrostatic potential, HSE06's valence-band top lies 0.14 eV below r²SCAN+rVV10's, and its conduction-band bottom 0.03 eV above r²SCAN+rVV10's, whose gap is 0.47 eV with the supercell's settings. Spin–orbit coupling is left out, and may narrow that gap by up to about 1 eV. Unless it is said below, a deep level stays put while those edges move, so its depth changes by that edge's shift.", "The level (0/−1) is shallow: no deeper state of its hole was found by a search that began in PBEsol, and a hydrogen-like model with a calculated band mass of 0.19 free-electron masses binds it by under 0.01 eV.", "At a charge of −1, it has 6 Te at 3.03 to 3.26 Å, where Bi had 6 Te at 3.05 to 3.25 Å.", "These energies put the crystal 2 meV per atom above its competing phases of other formulas, which is within the functional's error, so it is taken as level with them, which narrows the chemical potentials' range or fixes them.", "With the Fermi level at the valence-band top, the formation energy is 0.36 eV at a charge of +1. By these runs that charge is never stable, and in a larger cell the defect may not keep it.", "With the Fermi level less than 0.39 eV below the conduction-band bottom its energy is below zero, so it would form until it had pushed the Fermi level back."]}, "run_times": {"this_property": ["Our DFT code, r²SCAN single point, 2 runs (5 atoms): 9 s (64 k-points) and 10 s (338 k-points) on 4 vCPUs.", "Our DFT code, r²SCAN single point with band energies, 4 runs (5 atoms): from 8 s (144 k-points, bands at 14 k-points) to 15 s (144 k-points, bands at 88 k-points) on 4 vCPUs, summing to 39 s.", "Our DFT code, HSE06 single point with band energies (5 atoms, 100 k-points, bands at 9 k-points): 97 s on 16 vCPUs (AMD EPYC).", "Our DFT code, r²SCAN DFPT permittivity and Born charges with their ground state (5 atoms, 50 k-points): 2.5 min on 4 vCPUs (AMD EPYC).", "Our DFT code, r²SCAN DFPT Γ-point phonons with their ground state (5 atoms, 50 k-points): 6.8 min on 4 vCPUs (Intel Xeon 6975P-C).", "pydefect, finite-size charge corrections, 6 runs: 2 to 3 s each on 4 vCPUs (Intel Xeon), summing to 16 s.", "Its runs, timed or not, include those on the perfect crystal, and any on an element, but not those behind its hull of competing phases."]}}